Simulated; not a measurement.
{"material": "WTeSe on BiTeCl", "family": "stacked monolayers of unlike semiconductors", "design": {"first": "BiTeCl", "second": "WTeSe"}, "what": "The band offsets of one monolayer on another. The barrier for an electron is the second sheet's conduction edge less the first's, and for a hole the first's valence edge less the second's. Where a sheet's two faces are of different elements, the one named last faces the other sheet. A polar sheet's free structure may be given either way up. No sheet's stability was tested. Structures are Cartesian, in Å.", "method": "The programs are VASP 6.6.1 (our patched build r9) and our DFT code, both without spin polarisation. Each free sheet is relaxed in r²SCAN+rVV10 in VASP, within its structure type, after a rough relaxation in PBEsol. Its band edges against the vacuum are from HSE06 in VASP, plus a shift by spin–orbit coupling. Its r²SCAN edges, which are given for comparison, are also VASP's, without the coupling. For BiTeCl, the spin–orbit shift is the difference between HSE06's bands with and without the coupling, in our DFT code. That sheet's bands are then interpolated onto a finer k-mesh, with the help of r²SCAN's bands with the coupling, also from our DFT code. The rise in the vacuum level across BiTeCl is from HSE06 in VASP, plus what the coupling adds to it in our DFT code's HSE06. For WTeSe, the spin–orbit shift is from r²SCAN in VASP. The rise in the vacuum level across WTeSe is from HSE06 in VASP, without the coupling. A slightly strained common cell gives the spacing, the binding and the dipole that joining makes, which is added to the offsets. The stack is relaxed in r²SCAN+rVV10 in VASP, with no dipole correction, and then in our DFT code, with a dipole correction, to forces of 0.03 eV/Å. Its binding and dipole are from single points in r²SCAN+rVV10 in our DFT code, with a dipole correction and without spin–orbit coupling. The common cell stands for a twisted or incommensurate stack, on which the spacing and binding depend. The sheets' mixing of states and screening of each other are left out, as are excitons, and an alloy is one ordered cell. The check against measurements used only VASP, with spin–orbit shifts from r²SCAN, so the steps in our DFT code are untested against measurement.", "check_against_measurements": {"summary": "No barrier for electrons was scored against a measurement in this family. Five between dichalcogenides of Mo, W or Pt were missed by 0.07 eV on average (Baranowski 2017, Li 2021, Catanzaro 2023, Zhao 2024, Zhang 2025). The one that was found for another sheet, from MoS₂ into BN, is converted from two measurements for holes that disagree (Xing 2020, Huberich 2026), and the calculation is 1.3 eV under their mean. The barrier for holes failed its check, mostly through doubtful measurements that it missed by up to 2.8 eV, as from WSe₂ into SnS₂ (Zribi 2019). It was 0.4 to 0.5 eV too small into BN from three dichalcogenides (Ulstrup 2019, Sushko 2020, Magorrian 2022), and 0.4 too large from MoSe₂ into PbI₂ (Xiao 2020). From WS₂ into GaS it is 0.97 eV, against 0.58 for stoichiometric GaS and 0.92 for a sulphur-poor film (Lu 2021). The least change below is a guess from those misses. No binding energy was checked.", "properties": {"barrier for electrons": {"bar": "unchecked", "least_change_taken_as_resolved": "0.6 eV"}}, "failed": {"barrier for holes": "an error in a change of 1.12 eV, against a bar of 0.35 and 1.07 for predicting no change, mostly through three doubtful measurements among nine"}}, "caution": "Some of these results are doubtful; see the notes after them.", "first": {"name": "BiTeCl", "formula": "BiTeCl", "structure_type": "octahedra, like CdI₂", "edges_against_the_facing_vacuum_eV": {"r2SCAN": {"valence": -7.133, "conduction": -4.96}, "HSE06": {"valence": -7.416, "conduction": -4.944}, "HSE06_with_spin_orbit_shift": {"valence": -7.183, "conduction": -5.846}}, "edges_in_this_cell's_zone": ["Γ", "Γ"], "gap_eV": 1.337, "least_direct_gap_eV": 1.337, "vacuum_rise_from_far_to_facing_side_eV": 1.3, "before_relaxing": {"symbols": ["Cl", "Bi", "Te"], "cell": [[3.7752, 0.0, 0.0], [-1.8876, 3.269419, 0.0], [0.0, 0.0, 17.550974]], "positions": [[0.0, 2.179613, 7.0], [0.0, 0.0, 8.489593], [1.8876, 1.089806, 10.550974]]}, "relaxed": {"symbols": ["Cl", "Bi", "Te"], "cell": [[4.247868, 0.0, 0.0], [-2.123934, 3.678762, 0.0], [0.0, 0.0, 17.38931]], "positions": [[-0.0, 2.452508, 7.0], [-0.0, 0.0, 8.623537], [2.123934, 1.226254, 10.38931]]}}, "second": {"name": "WTeSe", "formula": "WTeSe", "structure_type": "trigonal prisms, like MoS₂", "edges_against_the_facing_vacuum_eV": {"r2SCAN": {"valence": -5.487, "conduction": -4.011}, "HSE06": {"valence": -5.675, "conduction": -3.876}, "HSE06_with_spin_orbit_shift": {"valence": -5.42, "conduction": -3.926}}, "edges_in_this_cell's_zone": ["K", "K"], "gap_eV": 1.493, "least_direct_gap_eV": 1.493, "vacuum_rise_from_far_to_facing_side_eV": 0.772, "before_relaxing": {"symbols": ["Se", "W", "Te"], "cell": [[3.3667, 0.0, 0.0], [-1.68335, 2.915648, 0.0], [0.0, 0.0, 17.626594]], "positions": [[-0.0, 1.943765, 7.0], [0.0, 0.0, 8.681272], [-0.0, 1.943765, 10.626594]]}, "relaxed": {"symbols": ["Se", "W", "Te"], "cell": [[3.420132, 0.0, 0.0], [-1.710066, 2.961921, 0.0], [0.0, 0.0, 17.471381]], "positions": [[-0.0, 1.974614, 7.0], [-0.0, 0.0, 8.614194], [-0.0, 1.974614, 10.471381]]}}, "alignment": "type III, with the conduction edge of BiTeCl 0.38 eV below the valence edge of WTeSe", "barriers_from_first_into_second_eV": {"electron": 1.876, "hole": -1.72}, "stack": {"principal_strains": [[0.0066, 0.0066], [-0.0065, -0.0065]], "spacing_A": 3.3, "rigid_binding_meV_per_A2": 12.26, "rise_of_second_sheet_by_the_dipole_eV": -0.043, "before_relaxing": {"symbols": ["Cl", "Bi", "Te", "Cl", "Bi", "Te", "Cl", "Bi", "Te", "Cl", "Bi", "Te", "Cl", "Bi", "Te", "Cl", "Bi", "Te", "Cl", "Bi", "Te", "Cl", "Bi", "Te", "Cl", "Bi", "Te", "Cl", "Bi", "Te", "Cl", "Bi", "Te", "Cl", "Bi", "Te", "Se", "W", "Te", "Se", "W", "Te", "Se", "W", "Te", "Se", "W", "Te", "Se", "W", "Te", "Se", "W", "Te", "Se", "W", "Te", "Se", "W", "Te", "Se", "W", "Te", "Se", "W", "Te", "Se", "W", "Te", "Se", "W", "Te", "Se", "W", "Te", "Se", "W", "Te", "Se", "W", "Te", "Se", "W", "Te", "Se", "W", "Te", "Se", "W", "Te", "Se", "W", "Te"], "cell": [[14.811843, 0.0, 0.0], [-7.405921, 12.827432, 0.0], [0.0, 0.0, 24.136691]], "positions": [[-1.23432, 10.689526, 10.38931], [-3.702961, 10.689526, 8.765773], [-2.468641, 8.551621, 7.0], [-1.23432, 6.413716, 10.38931], [-3.702961, 6.413716, 8.765773], [-2.46864, 4.275811, 7.0], [2.46864, 8.551621, 10.38931], [-0.0, 8.551621, 8.765773], [1.23432, 6.413716, 7.0], [6.171601, 10.689526, 10.38931], [3.702961, 10.689526, 8.765773], [4.937281, 8.551621, 7.0], [2.46864, 4.275811, 10.38931], [-0.0, 4.275811, 8.765773], [1.23432, 2.137905, 7.0], [6.171601, 6.413716, 10.38931], [3.702961, 6.413716, 8.765773], [4.937281, 4.275811, 7.0], [-4.937281, 8.551621, 10.38931], [7.405921, 8.551621, 8.765773], [8.640241, 6.413716, 7.0], [2.46864, 0.0, 10.38931], [0.0, 0.0, 8.765773], [-6.171601, 10.689526, 7.0], [6.171601, 2.137905, 10.38931], [3.702961, 2.137905, 8.765773], [4.937281, 0.0, 7.0], [9.874562, 4.275811, 10.38931], [7.405921, 4.275811, 8.765773], [8.640242, 2.137905, 7.0], [9.874562, 0.0, 10.38931], [7.405921, 0.0, 8.765773], [1.23432, 10.689526, 7.0], [-1.23432, 2.137905, 10.38931], [11.108882, 2.137905, 8.765773], [12.343202, 0.0, 7.0], [10.054633, 1.295213, 13.66531], [12.00356, 1.520256, 15.279504], [10.054633, 1.295213, 17.136691], [9.664848, 4.670853, 13.66531], [11.613775, 4.895896, 15.279504], [9.664848, 4.670853, 17.136691], [6.936351, 2.645469, 13.66531], [8.885277, 2.870512, 15.279504], [6.936351, 2.645469, 17.136691], [4.207853, 0.620085, 13.66531], [6.15678, 0.845128, 15.279504], [4.207853, 0.620085, 17.136691], [6.546565, 6.021109, 13.66531], [8.495492, 6.246152, 15.279504], [6.546565, 6.021109, 17.136691], [3.818068, 3.995725, 13.66531], [5.766995, 4.220768, 15.279504], [3.818068, 3.995725, 17.136691], [1.089571, 1.970341, 13.66531], [3.038497, 2.195384, 15.279504], [1.089571, 1.970341, 17.136691], [5.766995, 12.772389, 13.66531], [0.31, 0.17, 15.279504], [5.766995, 12.772389, 17.136691], [6.15678, 9.396749, 13.66531], [8.105707, 9.621792, 15.279504], [6.15678, 9.396749, 17.136691], [3.428283, 7.371365, 13.66531], [5.377209, 7.596408, 15.279504], [3.428283, 7.371365, 17.136691], [0.699785, 5.345981, 13.66531], [2.648712, 5.571024, 15.279504], [0.699785, 5.345981, 17.136691], [12.783131, 3.320597, 13.66531], [-0.079785, 3.54564, 15.279504], [12.783131, 3.320597, 17.136691], [3.038497, 10.747005, 13.66531], [4.987424, 10.972048, 15.279504], [3.038497, 10.747005, 17.136691], [0.31, 8.721621, 13.66531], [2.258927, 8.946664, 15.279504], [0.31, 8.721621, 17.136691], [-2.418497, 6.696237, 13.66531], [-0.469571, 6.92128, 15.279504], [-2.418497, 6.696237, 17.136691], [-0.079785, 12.097261, 13.66531], [1.869141, 12.322304, 15.279504], [-0.079785, 12.097261, 17.136691], [-2.808283, 10.071877, 13.66531], [-0.859356, 10.29692, 15.279504], [-2.808283, 10.071877, 17.136691], [9.275063, 8.046493, 13.66531], [-3.587853, 8.271536, 15.279504], [9.275063, 8.046493, 17.136691], [-5.926565, 11.422133, 13.66531], [-3.977639, 11.647176, 15.279504], [-5.926565, 11.422133, 17.136691]]}, "relaxed": {"symbols": ["Cl", "Bi", "Te", "Cl", "Bi", "Te", "Cl", "Bi", "Te", "Cl", "Bi", "Te", "Cl", "Bi", "Te", "Cl", "Bi", "Te", "Cl", "Bi", "Te", "Cl", "Bi", "Te", "Cl", "Bi", "Te", "Cl", "Bi", "Te", "Cl", "Bi", "Te", "Cl", "Bi", "Te", "Se", "W", "Te", "Se", "W", "Te", "Se", "W", "Te", "Se", "W", "Te", "Se", "W", "Te", "Se", "W", "Te", "Se", "W", "Te", "Se", "W", "Te", "Se", "W", "Te", "Se", "W", "Te", "Se", "W", "Te", "Se", "W", "Te", "Se", "W", "Te", "Se", "W", "Te", "Se", "W", "Te", "Se", "W", "Te", "Se", "W", "Te", "Se", "W", "Te", "Se", "W", "Te"], "cell": [[14.811843, 0.0, 0.0], [-7.405921, 12.827432, 0.0], [0.0, 0.0, 24.231655]], "positions": [[-1.191099, 10.705554, 10.420052], [-3.657415, 10.715556, 8.807453], [-2.41954, 8.575996, 7.065519], [-1.15379, 6.424601, 10.410469], [11.16874, 6.43514, 8.810164], [-2.431829, 4.294319, 7.05862], [2.501648, 8.595303, 10.418676], [0.049341, 8.574134, 8.824105], [1.270222, 6.441417, 7.058195], [6.228583, 10.749365, 10.405943], [3.745954, 10.720475, 8.815617], [4.98435, 8.574222, 7.063021], [2.481037, 4.298863, 10.405636], [0.052305, 4.293954, 8.803448], [1.2726, 2.165775, 7.033105], [6.193601, 6.474338, 10.378256], [3.740016, 6.446679, 8.810279], [4.978104, 4.308975, 7.065549], [9.954104, 8.607545, 10.393276], [7.452399, 8.592743, 8.803385], [8.688724, 6.43474, 7.078059], [2.500472, 0.034797, 10.41003], [0.045681, 0.028635, 8.793285], [8.696665, 10.712993, 7.045573], [6.165863, 2.135774, 10.391344], [3.732893, 2.155478, 8.798223], [4.987202, 0.030831, 7.052177], [9.943511, 4.266288, 10.376007], [7.4434, 4.295, 8.808444], [8.679126, 2.157633, 7.071759], [9.916976, -0.00781, 10.409183], [7.440075, 0.012074, 8.817096], [1.279058, 10.710674, 7.066308], [13.641604, 2.134167, 10.407411], [11.160112, 2.149585, 8.802427], [12.386877, 0.010811, 7.044586], [10.020204, 1.310645, 13.710582], [11.976246, 1.51049, 15.314742], [10.038963, 1.263687, 17.191456], [9.622282, 4.667891, 13.75582], [11.580421, 4.88543, 15.345878], [9.647332, 4.65387, 17.234795], [6.926203, 2.650711, 13.736075], [8.860818, 2.86185, 15.361753], [6.906169, 2.616279, 17.216167], [4.193059, 0.609666, 13.6883], [6.134479, 0.835167, 15.319592], [4.176819, 0.602531, 17.170448], [6.535405, 5.993048, 13.752339], [8.464945, 6.229971, 15.380217], [6.50558, 6.008168, 17.231367], [3.820375, 3.981023, 13.708722], [5.744754, 4.203571, 15.359464], [3.772434, 3.974657, 17.190052], [1.066275, 1.958992, 13.677601], [3.014191, 2.180137, 15.306196], [1.058781, 1.953148, 17.160615], [5.731622, 12.762473, 13.681611], [0.281668, 0.154514, 15.294204], [5.744804, 12.75317, 17.163976], [6.132459, 9.357403, 13.706485], [8.074079, 9.60222, 15.329638], [6.12127, 9.390296, 17.187998], [3.421323, 7.341647, 13.694075], [5.351437, 7.573256, 15.339576], [3.38297, 7.357513, 17.175129], [0.67425, 5.331038, 13.681514], [2.623175, 5.550711, 15.309742], [0.666041, 5.33213, 17.163375], [12.73645, 3.323805, 13.7025], [-0.109879, 3.531871, 15.300562], [12.767203, 3.300311, 17.18457], [3.014664, 10.735492, 13.674926], [4.961497, 10.953918, 15.300742], [3.010012, 10.725558, 17.156753], [0.277962, 8.703174, 13.668035], [2.232645, 8.928034, 15.288762], [0.282271, 8.710887, 17.150172], [-2.473109, 6.677769, 13.708291], [-0.502937, 6.906547, 15.298028], [-2.435324, 6.692705, 17.189117], [-0.103791, 12.099376, 13.682698], [1.845966, 12.312415, 15.302401], [-0.102104, 12.073422, 17.164129], [-2.851148, 10.045655, 13.68553], [-0.888783, 10.284888, 15.288465], [-2.828569, 10.069823, 17.167114], [9.229452, 8.007222, 13.735174], [-3.624336, 8.25733, 15.329234], [9.251184, 8.04994, 17.215451], [-5.961456, 11.389252, 13.687178], [-4.007291, 11.633198, 15.30008], [-5.952919, 11.418847, 17.169681]]}}, "notes_on_the_results": {"warnings": ["Whatever its alignment is said to be, the junction has next to no gap, by HSE06's or r²SCAN's edges or at the k-points of the strained stack. Electrons can then cross between the sheets, which the stack's coarse k-mesh counts badly, so the dipole, the barriers and the type of alignment are unreliable."]}, "run_times": ["HSE06 bands of a free sheet in our DFT code, on 12×12 k-points (3 atoms): 20 s on 16 vCPUs (Intel Xeon).", "HSE06 bands of a free sheet with spin–orbit coupling in our DFT code, on 12×12 k-points (3 atoms): 348 s on 16 vCPUs (Intel Xeon).", "r²SCAN bands of a free sheet with spin–orbit coupling in our DFT code, on 24×24 k-points (3 atoms): 67 s on 16 vCPUs (AMD EPYC).", "relaxation in r²SCAN+rVV10, in our DFT code (93 atoms): 106 s on 16 vCPUs (AMD EPYC).", "single point in r²SCAN+rVV10, in our DFT code, 3 runs (36 to 93 atoms): 31 to 115 s each on 16 vCPUs (AMD EPYC, Intel Xeon)."]}